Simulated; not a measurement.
{"formula": "Cs2CeBr2Cl4", "space_group": "I4/mmm", "property": "orbital make-up of the electronic states", "method": {"name": "r²SCAN+rVV10, with Löwdin's projections of the states", "program": "our DFT code", "known_error": "In our tests on 61 crystals, our DFT code and VASP agreed within 0.05 eV on a centre and 1 point on a share nine times in ten, but another choice of orbitals often changes a share by 10 to 60% of itself, and typically moves a centre by 0.1 eV, or by 0.3 for an early metal's d and 0.7 for a metal's p."}, "notes": ["Our DFT code projects the states on free atoms' orbitals, made orthogonal by Löwdin's method, and our own script averages over energy, so counts and shares are approximate.", "A shell's centre is the mean energy of the middle 80% of its filled states, over all its element's atoms, and its marks are the means around their 10% and 90% points. Its count includes its share of the bonds, so a formally empty shell has one too.", "Energies are from the valence-band top, and states are counted down to −12 eV, or −17 for Cs 5p, Ce 5d, Br 4p and Cl 3p. A shell may have gaps between its marks, so its centre is a mean and needn't be a level. Weight in a distant band can pull a mark far out, and the centre too.", "The shares of the highest filled and the lowest empty state are means over any states that are degenerate with them. Those within 0.3 eV can differ, since a flatter band nearby can outweigh that state.", "The rest of the states lies in shells that aren't named, such as most elements' outer s, or in no orbital, as between the atoms. Most metals' empty p shells aren't projected on, so their neighbours' counts and shares take in part of that weight.", "The empty d shell of Cs isn't projected on, so the other atoms' shares take in part of that weight.", "The d shell of Ce is wide enough to take in part of the neighbours' states, so its weight in the filled states can be too high.", "These states are calculated without spin–orbit coupling, which would split Br 4p, Ce 4f and Cs 5p.", "The remaining notes are on the crystal's structure and ground state.", "The gap of a halide in r²SCAN+rVV10 is typically 25 to 35% too narrow, by our tests."], "structure": {"cell": {"a": 7.586, "c": 10.575}, "sites": [["Cs", "4d", 0, 0.5, 0.25], ["Ce", "2a", 0, 0, 0], ["Br", "4e", 0, 0, 0.2622], ["Cl", "8h", 0.244, 0.244, 0]], "relaxed_in": "r²SCAN+rVV10", "starting_structure": "a calculated one from the Alexandria database"}, "values": {"filled_shells": {"Cs 5p": {"electrons_per_atom": 6.0, "centre_eV": -6.2, "lower_mark_eV": -6.3, "upper_mark_eV": -6.1}, "Ce 5d": {"electrons_per_atom": 2.1, "centre_eV": null, "lower_mark_eV": null, "upper_mark_eV": -1.3}, "Ce 4f": {"electrons_per_atom": 1.0, "centre_eV": -0.77, "lower_mark_eV": -1.4, "upper_mark_eV": -0.3}, "Br 4p": {"electrons_per_atom": 5.4, "centre_eV": -0.8, "lower_mark_eV": -1.9, "upper_mark_eV": -0.2}, "Cl 3p": {"electrons_per_atom": 5.4, "centre_eV": -1.39, "lower_mark_eV": -2.3, "upper_mark_eV": -0.6}}, "shares_within_0.3_eV_of_the_valence_band_top_percent": {"Br 4p": 64, "Cl 3p": 32, "Ce 4f": 3, "the rest": 1}, "shares_within_0.3_eV_of_the_conduction_band_bottom_percent": {"Ce 4f": 97, "Cl 3p": 2, "Br 4p": 1}, "shares_of_the_highest_filled_state_percent": {"Br 4p": 64, "Cl 3p": 35, "the rest": 1}, "shares_of_the_lowest_empty_state_percent": {"Ce 4f": 100}}, "ground_state": {"method": "r²SCAN+rVV10", "program": "our DFT code", "energy_above_hull_meV_per_atom": 7, "magnetic_order": "none"}, "notes_on_the_results": {"notes": ["Part of Ce 5d lies far down, among the s bands, which pull its lower mark down to −13.5 eV, and can pull its centre too, which comes out at −3.51 eV, so neither is given as a value.", "The highest energy at which Cs 5p holds most of the states is −6.12 eV, and the next band begins 3.45 eV above that."]}, "run_times": {"this_property": ["Our DFT code, r²SCAN+rVV10 single point with density of states (9 atoms, 5×5×5 k-mesh, 11×11×11 k-mesh for the density of states): 19 s on 16 vCPUs (AMD EPYC)."]}}